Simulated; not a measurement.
{"formula": "La3PuS4", "space_group": "C2/m", "property": "band gap", "method": {"name": "HSE06, without phonons or spin–orbit coupling", "program": "dft", "known_error": "In our tests HSE06 left no gap in two magnets that are measured to have one of about 1 eV or more."}, "notes": ["The calculation keeps the crystal's symmetry, so it could miss a gap that needs orbitals or charges to order, or atoms to pair.", "The remaining notes are on the crystal's structure and ground state.", "A partly filled 5f shell has several states in r²SCAN, and a calculation can end in one that is up to 0.1 eV per atom above the lowest, with another gap and another ranking of the magnetic orders. In our tests, r²SCAN's volumes for metals with moments on plutonium ran from 6% too small to 10% too large.", "The ground state's moments on plutonium are the spins alone, without the orbital moments that spin–orbit coupling brings. The real moments on plutonium, and their order, may be quite different, and in many such metals they vanish.", "DFT can miss strong correlation in the 5f bands of plutonium, so the real states at the Fermi level may be quite different.", "r²SCAN can give a metal moments that are too large, or that the real one lacks, and can choose the wrong order."], "caution": "Some of these results are doubtful; see the notes after them.", "values": {"band_gap_eV": 0.0}, "structure": {"cell": {"a": 13.695, "b": 4.119, "c": 7.154, "beta": 100.06}, "sites": [["La", "2a", 0, 0, 0], ["La", "4i", 0.2517, 0, 0.75], ["Pu", "2d", 0, 0.5, 0.5], ["S", "4i", 0.1204, 0, 0.3807], ["S", "4i", 0.3761, 0, 0.1321]], "relaxed_in": "r²SCAN", "starting_structure": "a guess, made by putting other elements into another crystal's structure, and relaxing or resizing it with learned potentials"}, "ground_state": {"method": "r²SCAN", "program": "dft", "energy_above_hull_meV_per_atom": 6, "band_gap_eV": 0.0, "band_gap_with_spin_orbit_eV": 0.0, "magnetic_order": "antiferromagnetic"}, "notes_on_the_results": {"notes": ["HSE06's state is the lower of two that were found with the d or f orbitals filled differently, by 3 meV per atom."]}, "run_times": {"this_property": ["HSE06 single point with band energies, 3 runs (16 atoms, 48 k-points, bands at 14 k-points, spin-polarised): 19 to 71 min each on 32 vCPUs (Intel Xeon), summing to 2.2 h.", "PBEsol+U single point, with its SCF unconverged (16 atoms, 12 k-points, spin-polarised): 93 s on 4 vCPUs (Intel Xeon).", "PBEsol+U single point, 3 runs (16 atoms, 12 k-points, spin-polarised): 21 s to 5.3 min each on 4 vCPUs (Intel Xeon), summing to 6.0 min.", "PBEsol+U search for the lowest filling of the orbitals (16 atoms, 12 k-points, spin-polarised, light settings): 7.8 min on 4 vCPUs (Intel Xeon).", "HSE06 single point with band energies, with its SCF unconverged, 2 runs (16 atoms, 48 k-points, bands at 14 k-points, spin-polarised): 7.3 to 10 min each on 32 vCPUs (Intel Xeon).", "Together these used 80 vCPU-hours."]}}